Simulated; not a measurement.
{"formula": "Sr3Hf2TiO9", "space_group": "P-3m1", "property": "lattice thermal conductivity", "of": {"temperature_K": 300}, "method": {"name": "harmonic phonons by finite displacements in r²SCAN", "program": "Our DFT code for the forces and phonopy 4.13 for the interpolation, with our own scripts for the force constants and sums", "known_error": "In our tests of r²SCAN, 11 of 136 crystals with a measured structure had an imaginary mode, and in 7 crystals whose lowest mode was at 20i to 73i cm⁻¹, VASP's lay within 9 cm⁻¹ of it."}, "notes": ["The values leave out spin–orbit coupling.", "The remaining notes are on the crystal's structure and ground state.", "In a wide-gap oxide of Ti, V, Nb, Ta, Mo or W, the gap in r²SCAN is typically 0 to 15% below the measured edge of absorption, by our tests."], "caution": "Some of these results are doubtful; see the notes after them.", "values": {"conductivity_W_per_m_K": null}, "structure": {"cell": {"a": 5.72, "c": 7.015}, "sites": [["Sr", "1a", 0, 0, 0], ["Sr", "2d", "1/3", "2/3", 0.3375], ["Hf", "2d", "1/3", "2/3", 0.8277], ["Ti", "1b", 0, 0, 0.5], ["O", "3e", 0.5, 0, 0], ["O", "6i", 0.162, 0.838, 0.66]], "relaxed_in": "r²SCAN", "starting_structure": "a calculated one from the Alexandria database"}, "ground_state": {"method": "r²SCAN", "program": "our DFT code", "energy_above_hull_meV_per_atom": 31, "magnetic_order": "none"}, "notes_on_the_results": {"notes": ["No conductivity was calculated, since the Boltzmann equation needs every phonon to be real.", "There are imaginary modes at 4 of the 4 wavevectors that were calculated. The lowest calculated mode is 148i cm⁻¹ at A. It has 100% of its kinetic energy on O, and moves the atoms mostly perpendicular to c. O moves furthest. So the crystal would distort at 0 K, unless zero-point motion prevents it. Heat can make such a structure stable, which harmonic phonons can't show."]}, "run_times": {"this_property": ["Our DFT code, r²SCAN single point (15 atoms, 144 k-points): 20 s on 4 vCPUs (AMD EPYC).", "Our DFT code, r²SCAN single point, 56 runs: from 13 s (15 atoms, 144 k-points) to 32 s (30 atoms, 72 k-points) on 16 vCPUs (AMD EPYC), summing to 21 min.", "Our DFT code, r²SCAN DFPT permittivity and Born charges with their ground state (15 atoms, 4×4×4 k-mesh, further k-points of its own for the field's response): 20 s on 16 vCPUs (AMD EPYC).", "phonopy, phonon spectrum and thermal properties from given force constants (15 atoms): 6 s on 4 vCPUs (AMD EPYC).", "phonopy, phonon density of states from given force constants (15 atoms): 5 s on 4 vCPUs (Intel Xeon).", "Together these used 5.8 vCPU-hours."]}}